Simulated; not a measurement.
{"formula": "C3H3NO2S2", "space_group": "P2_1/c", "property": "refractive index and optical absorption", "method": {"name": "r²SCAN+rVV10 by independent particles, moved to HSE06's gap, without excitons, local fields, phonons or spin–orbit coupling", "program": "dft", "known_error": "In our tests on three crystals of molecules or rare-gas atoms the refractive index was 6 to 9% too high, partly because their relaxed cells are denser than the measured ones."}, "notes": ["Local fields, which are strong in a molecule or a molecular ion, would lower the index most along its bonds, and can halve the birefringence, though they hardly changed a carbonate's.", "The onsets rest on HSE06's gap, which is too narrow in such crystals, and leave out excitons, which lower a real edge and so take back much of that error, or reverse it. In our two tests, that gap lay 0.3 and 0.4 eV above the measured edge of absorption.", "Coordinates of k are in the reciprocal axes of the conventional cell.", "The remaining notes are on the crystal's structure and ground state.", "In a crystal of molecules, the gap in r²SCAN+rVV10 was typically 35 to 45% narrower than by G₀W₀ in our tests."], "structure": {"cell": {"a": 3.782, "b": 17.906, "c": 7.887, "beta": 104.71}, "sites": [["C", "4e", -0.0062, 0.1099, 0.3519], ["C", "4e", 0.069, 0.5749, 0.3068], ["C", "4e", 0.118, 0.1703, 0.624], ["H", "4e", 0.0435, 0.6647, 0.7805], ["H", "4e", 0.0398, 0.021, 0.1704], ["H", "4e", 0.3505, 0.2072, 0.6725], ["O", "4e", 0.3292, 0.5798, 0.599], ["O", "4e", 0.4192, 0.6729, 0.4354], ["N", "4e", 0.2802, 0.6106, 0.4526], ["S", "4e", 0.1494, 0.6959, 0.0959], ["S", "4e", 0.2455, 0.0798, 0.5544]], "relaxed_in": "r²SCAN+rVV10", "starting_structure": "a measured one from the Crystallography Open Database"}, "values": {"refractive_index_at_long_wavelengths": 2.04, "electronic_permittivity": 4.26, "refractive_index_at_589_nm": 2.18, "refractive_index_at_589_nm_by_polarisation": {"at 8° from a": 1.75, "along b": 2.08, "nearly perpendicular to the ab plane": 2.73}, "birefringence_at_long_wavelengths": 0.726, "birefringence_at_589_nm": 0.987, "abbe_number": 8.0, "onset_of_direct_absorption_at_1_per_μm_eV": 3.18, "onset_above_band_gap_eV": 0.12, "onset_of_direct_absorption_at_10_per_μm_eV": 3.23, "direct_absorption_at_589_nm_per_μm": 0, "efficiency_of_an_ideal_solar_cell_0.5_μm_thick_by_direct_absorption_percent": 2.8}, "ground_state": {"method": "r²SCAN+rVV10", "program": "dft", "energy_above_hull_meV_per_atom": 550, "magnetic_order": "none"}, "notes_on_the_results": {"notes": ["Every transition is moved up by 0.70 eV, which makes the least direct gap 3.18 eV, as in HSE06. The band gap in HSE06 is 3.07 eV, and without phonons nothing is absorbed between the two.", "The transition across r²SCAN+rVV10's least direct gap, at a point near k = (0, 0, 0.43), is weak: its Kane energy 2|p|²/m is 0.30 eV, as a mean over polarisations. Several states lie at each end, and the Kane energy is summed over those at one end. The first transition at that point whose mean Kane energy is 1 eV or more lies 0.09 eV higher. But absorption is strong just above that gap, so the transition across the least direct gap doesn't describe the edge.", "The polarisations' onsets lie close together: their spread, from where one reaches 1 per μm to where all do, is 0.05 eV.", "Up to 10 eV, the mean ε₂, smoothed by 0.1 eV, has peaks of 8.1 at 3.6 eV, 2.8 at 5.3 eV, 2.3 at 6.8 eV and 4.6 at 9.9 eV.", "The mean indices, the absorption, its onsets and the efficiency are from n and k averaged over the three principal polarisations, whose permittivities are the eigenvalues of the complex tensor. The electronic permittivity is the mean of those eigenvalues in the static limit, and so needn't be the mean index squared.", "Sunlight (AM1.5G) offers 1.5 mA/cm² above the band gap of 3.07 eV, of which a film 500 nm thick on a mirror, with no reflection at its front, absorbs 1.1 by direct transitions. With only the radiative loss of a perfect absorber with that gap, a film's efficiency would be 2.8%.", "The remaining notes are on the crystal's structure and ground state.", "Its volume ends 7% smaller than in the measured structure from which it began. The calculation leaves out thermal and zero-point expansion."]}, "run_times": {"this_property": ["HSE06 single point with band energies (44 atoms, 20 k-points, bands at 7 k-points): 25 s on 32 vCPUs (AMD EPYC).", "r²SCAN+rVV10 single point with independent-particle optics (44 atoms, 36 k-points, 18-point k-mesh for the optics, 206 bands, k·p interpolation between the k-points): 36 s on 16 vCPUs (AMD EPYC).", "r²SCAN+rVV10 single point with independent-particle optics (44 atoms, 36 k-points, 1 k-point for the optics, 60 empty bands): 23 s on 16 vCPUs (AMD EPYC).", "Together these used 29 vCPU-minutes."]}}